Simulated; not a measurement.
{"formula": "SrRh2F11", "space_group": "I4/mcm", "property": "lattice thermal conductivity", "of": {"temperature_K": 300}, "method": {"name": "the phonons' Boltzmann equation with three-phonon, four-phonon and isotope scattering but none by spins, and wave-like tunnelling between branches, on forces from r²SCAN", "program": "The DFT code, phono3py 4.13 and FourPhonon 1.3, with our own scripts for the force constants", "known_error": "Our test against measurement left out runs that failed such a check."}, "notes": ["The crystal is taken as perfectly ordered, and any mixing of its elements on one kind of site, as in a solid solution, would usually lower the conductivity, and greatly if their masses differ widely.", "An element's sites are numbered in the order in which the structure lists them.", "Wavevectors q are in the reciprocal axes of the conventional cell.", "The remaining notes are on the crystal's structure and ground state.", "r²SCAN can choose the wrong magnetic order, or give one to a crystal that really has none."], "caution": "Some of these results are doubtful; see the notes after them.", "structure": {"cell": {"a": 8.948, "c": 10.621}, "sites": [["Sr", "4a", 0, 0, 0.25], ["Rh", "8h", 0.1573, 0.6573, 0], ["F", "4d", 0, 0.5, 0], ["F", "8h", 0.3017, 0.8017, 0], ["F", "32m", 0.0551, 0.2339, 0.3746]], "relaxed_in": "r²SCAN", "starting_structure": "a calculated one from the Alexandria database"}, "values": {"conductivity_W_per_m_K": null}, "ground_state": {"method": "r²SCAN", "program": "dft", "energy_above_hull_meV_per_atom": 20, "magnetic_order": "ferromagnetic", "kind_of_order_is_decided_in_this_method": false}, "notes_on_the_results": {"notes": ["The conductivity isn't settled, since the fitted force constants miss the cubic forces by 26.4%, where the limit is 25%. That is a failure of the fit, which in a magnet or a metal can come of the electrons changing their state as the atoms move.", "Its phonons' widths are on average 10.6% of their frequencies, where we trust this perturbation theory only up to 8%. Without four-phonon scattering, whose calculated rates are unsure once they are so high, the mean width would be 6.3%. The solution itself came to 0.64 W/(m K), as a mean over directions. That and the figures below may be far off, and count as no values. In our tests, crystals that were too anharmonic mostly came out at 0.4 to 0.9 times their measured conductivities, but CuI at 4 times. The force constants were fitted to the forces in 50 randomly displaced supercells, without the long-range forces of Born charges, for which the crystal's gap in r²SCAN is too narrow.", "By direction, the solution came to 0.68 W/(m K) in the plane of a and b, and 0.57 along c.", "The forces are those of the ferromagnetic state that was calculated, at 0 K. Its spins then have less symmetry than the crystal, so the fit averages the force constants over their domains, and misses the harmonic forces by 7.3%. Heat that the spins carry is left out, and so is their scattering of phonons. That scattering would lower the lattice's part, above all where the spins are disordered. In our test at 300 K, MnF₂, MnO and MnTe, and NiO and Fe₂O₃ with a U, came out at 0.7 to 1.4 times their measured conductivities, but Cr₂O₃ at 3.4 times.", "The heat capacity is 2.28 MJ/(m³ K). In displacements as large as classical thermal motion's, the cubic forces are 18% of the harmonic ones. The strongest bonds set that figure, which says little of a loosely held atom. Over all the modes, most of which carry little heat, the phonons' widths are on average 10.6% of their frequencies, and would be 6.3% without four-phonon scattering. Four-phonon collisions make 31% of the scattering of those that carry the heat.", "Half of the heat is carried by phonons below 45 cm⁻¹, and nine tenths below 497, in a spectrum that reaches 676 and whose widest gap runs from 324 to 448. Half is carried by free paths of over 1.2 nm, in modes that hold 1.8% of the heat capacity. Half is carried by phonons that are faster than 1.7 km/s, and half by those that live longer than 0.76 ps. These medians follow whichever modes still carry the heat, so more scattering can raise them.", "By frequency, in steps of 100 cm⁻¹ from zero, the shares of the heat are 69, 9, 7, 1, 4 and 5%, with 5% above 600. By branch, counted from the lowest at each wavevector, the first 6 carry 16, 22, 8, 8, 2 and 2%, and the other 78 together 42%.", "These are the 8 modes with the largest shares of the heat on this mesh of 250 wavevectors, each with its number of equivalent wavevectors, its frequency, speed and lifetime, and their joint share: branch 2 at q = (1/5, 0, 0), ×4, 18 cm⁻¹, 2.2 km/s, 11 ps, 6.2%; branch 1 at q = (1/5, 0, 0), ×4, 18 cm⁻¹, 2.2 km/s, 8.0 ps, 4.5%; branch 2 at q = (1/5, 0, 1/5), ×8, 23 cm⁻¹, 2.1 km/s, 5.0 ps, 4.0%; branch 1 at q = (0, 0, 1/5), ×2, 16 cm⁻¹, 2.5 km/s, 13 ps, 3.5%; branch 2 at q = (0, 0, 1/5), ×2, 16 cm⁻¹, 2.5 km/s, 13 ps, 3.5%; branch 2 at q = (1/5, 1/5, 1/5), ×8, 27 cm⁻¹, 2.0 km/s, 4.2 ps, 3.1%; branch 4 at q = (1/5, 0, 0), ×4, 34 cm⁻¹, 4.3 km/s, 1.1 ps, 2.6%; branch 2 at q = (1/5, 1/5, 0), ×4, 25 cm⁻¹, 2.0 km/s, 5.8 ps, 2.2%. The modes nearest Γ also stand for the longer waves that the mesh misses, so their shares, and those of the lowest frequencies, depend on the mesh. The four-phonon rates are sampled at random, so the lifetime and share of a mode that is scattered mostly that way can be far off.", "It would be 33% higher without four-phonon scattering, the same with one isotope of each element, and 1% lower by relaxation times, which treat every collision as resisting the flow. Tunnelling between modes gives 58% of it, or 0.37 W/(m K), which is left out of the shares of the heat above. Our own correction for the longest sound waves, which phono3py's mesh samples poorly, gives 6% of the conductivity. In grains of 100 nm, whose walls scatter every phonon, it is 0.63 W/(m K), or 98% as much. That includes 0.37 W/(m K) of tunnelling, which was calculated again with the walls' scattering added to the modes' widths. Of the heat in those grains, tunnelling aside, half is carried below 49 cm⁻¹ and nine tenths below 511, and the lowest three branches carry 42%. With tunnelling, the conductivity within such a grain is 0.66 W/(m K) along a, 0.66 along b and 0.55 along c. Tunnelling isn't calculated again for the mean values without four-phonon scattering and with one isotope of each element, but is held at 0.37 W/(m K).", "By the fitted force constants, the lowest optical mode at Γ is 38 cm⁻¹, with 96% of its kinetic energy on F (44% on F3 and 38% on F2); and the lowest mode of the waves that double the cell, at the zone-boundary point q = (0, 0, 1), is 6 cm⁻¹, with 88% of its kinetic energy on F (44% on F3 and 36% on F2) and 12% on Rh. Under 40 cm⁻¹ the fit can be off by tens of cm⁻¹, and can hide a weak instability. A mode can be low because its atoms are heavy, so these shares needn't show which atom is held most loosely.", "At 300 K its phonons are strongly damped. Heat then also shifts their frequencies, which is left out, and can change the value by a third or more.", "Its harmonic spectrum, by frozen waves, leaves it unsettled whether any mode is imaginary. The lowest came out at 14i cm⁻¹ at the zone-boundary point q = (0, 0, 1).", "The remaining notes are on the crystal's structure and ground state.", "The magnetic order is undecided, since no other order was obtained on this structure.", "A distortion to a lower symmetry shifts atoms by up to 0.06 Å, which is averaged out in the structure that is given.", "Without a U, the gap in r²SCAN of a compound with moments on an open d shell can be several times too narrow.", "The ground state leaves out spin–orbit coupling, which is strong on Rh, and can change or remove the moments, and with them the order and any gap."]}, "run_times": {"this_property": ["Drawing of randomly displaced supercells: 4 s on 4 vCPUs (AMD EPYC).", "r²SCAN single point, 54 runs (spin-polarised): from 1.8 min (84 atoms, 18 k-points) to 27 min (140 atoms, 36 k-points) on 16 vCPUs, summing to 6.6 h.", "phono3py and FourPhonon, phonon Boltzmann transport with three-phonon scattering and randomly sampled four-phonon processes, after a fit of force constants to given forces (28 atoms, 250 three-phonon q-points): 6.2 min on 16 vCPUs (AMD EPYC).", "Together these used 107 vCPU-hours."]}}